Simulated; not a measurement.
{"material": "amorphous Al₅₂B₂₀Si₁₆Zr₁₂ oxide", "family": "silicate glasses and oxynitrides", "design": {"base": "Al", "second": "Si", "second_percent": 16, "third": "B", "third_percent": 20, "fourth": "Zr", "fourth_percent": 12, "nitrogen": 0}, "nominal_atomic_percent": {"Al": 19.7, "B": 7.58, "O": 62.12, "Si": 6.06, "Zr": 4.55}, "method": "One cell of this glass, which learned potentials quenched from the melt and DFT then relaxed. One cell's values scatter about the glass's. Springs kept the hot anions from pairing. So fast a quench leaves more disorder than a real glass has, and the composition may really crystallise or unmix. VASP then calculated the cells in r²SCAN+rVV10 at one k-point, without spin. A cell counts as relaxed if no force is over 0.15 eV/Å. A learned potential proposes how the ions follow a strain or a field, and directions in which it slides are pinned. That can leave one cell's modulus a fifth too high. The moduli are Voigt's averages, an upper bound. Neighbours are counted within 1.32 times the cation's usual distance to its three nearest anions, and their means are over the cations. The mean bond length averages each kind of bond's median. The formation energy is from the elements' crystals and molecules, whose runs had their own cutoff and k-meshes, with no correction. The electrons' responses are plain r²SCAN's. The spectrum is of independent electrons on a finer mesh, with the empty bands raised by HSE06's shift. Tauc's line is fitted where α is 30,000 to 200,000 per cm, and no gap is given where it ends well below the cells' lowest transitions. The index is at 633 nm, from ε∞ in a finite field, with that spectrum's dispersion.", "check_against_measurements": {"summary": "Against measurements on dense films and bulk glasses of oxides and oxynitrides, this method's mean error, and its root-mean-square error in a change, were: density 1% low and 5% (45 cases); Young's modulus 18% low and 21% (29 cases); index 1% high and 3% (34 cases); dielectric constant κ 3% low and 37% (76 cases); Tauc gap 13% low and 23% (31 cases, and 1 with no value). Over amorphous materials of all sorts, they were 1% high and 2% for 50 bond lengths, and 1% high and 13% for 53 coordination numbers. No formation energy or thermal conductivity was compared.", "properties": {"density": {"bar": "met", "least_change_taken_as_resolved": "12%"}, "Young's modulus": {"bar": "missed, with an error in a change of 21% (23% among films), against a bar of 11% and 64% for predicting no change", "least_change_taken_as_resolved": "26%"}, "refractive index": {"bar": "missed, with an error in a change of 4.1% among films, against a bar of 3.5% and 19% for predicting no change", "least_change_taken_as_resolved": "7%"}, "dielectric constant κ": {"bar": "missed, with an error in a change of 37% (45% among films), against a bar of 15% and 90% for predicting no change", "least_change_taken_as_resolved": "57%"}, "Tauc gap": {"bar": "missed, with an error in a change of 23%, against a bar of 9% and 39% for predicting no change", "least_change_taken_as_resolved": "26%"}, "mean bond length": {"bar": "missed, with an error in a change of 2.7% among films, against a bar of 2% and 22% for predicting no change", "least_change_taken_as_resolved": "4%"}, "mean coordination number": {"bar": "missed, with an error in a change of 13% (15% among films), against a bar of 10% and 69% for predicting no change", "least_change_taken_as_resolved": "17%"}}}, "atoms_in_the_cell": {"Al": 19, "B": 7, "O": 61, "Si": 6, "Zr": 5}, "density_g_per_cm3": 3.094, "mean_coordination": 4.27, "mean_bond_length_angstrom": 1.774, "formation_energy_ev_per_atom": -3.091, "static_dielectric_constant": 7.804, "refractive_index": 1.676, "tauc_gap_ev": 5.734, "electronic_dielectric_constant": 2.761, "hse06_gap_between_levels_at_gamma_ev": 5.527, "failures": ["It gave no elastic constants. They came out unstable, which this method's noise can cause."], "structure_from_the_learned_potential": {"cubic_cell_side_angstrom": 10.559, "positions_angstrom": {"Al": [[9.83, 3.744, 5.633], [7.256, 2.554, 6.43], [5.651, 1.749, 2.273], [6.904, 8.194, 2.568], [6.14, 10.244, 4.714], [9.449, 0.416, 1.139], [2.588, 10.052, 4.772], [9.952, 6.765, 6.245], [2.066, 8.175, 7.387], [0.559, 8.406, 10.097], [1.641, 2.649, 6.228], [2.396, 5.685, 6.559], [0.798, 1.186, 3.44], [9.145, 9.677, 6.072], [1.681, 5.689, 0.467], [5.024, 7.386, 0.421], [1.353, 0.117, 7.67], [2.334, 3.251, 8.84], [8.067, 1.92, 3.491]], "B": [[4.32, 2.609, 10.507], [3.826, 0.356, 0.728], [9.792, 8.559, 2.035], [9.531, 1.503, 7.263], [4.199, 5.12, 9.584], [5.297, 9.198, 8.683], [10.319, 7.964, 4.128]], "O": [[7.808, 0.317, 0.593], [5.468, 9.031, 7.367], [2.178, 9.655, 6.469], [9.898, 6.76, 4.535], [10.115, 9.242, 0.858], [7.849, 9.01, 9.255], [6.425, 6.533, 2.66], [10.132, 0.208, 7.222], [1.389, 9.198, 8.732], [8.43, 2.854, 4.994], [5.901, 8.72, 3.885], [1.357, 2.504, 2.361], [4.274, 0.244, 4.946], [1.373, 1.16, 5.117], [7.082, 4.054, 7.274], [5.085, 5.608, 0.172], [4.855, 5.347, 8.373], [1.002, 6.862, 6.837], [5.706, 10.278, 9.457], [3.051, 8.386, 4.119], [4.892, 0.328, 1.552], [10.505, 5.646, 0.389], [4.855, 8.045, 9.354], [2.932, 5.636, 4.891], [2.87, 5.578, 9.726], [4.005, 3.511, 9.524], [1.664, 7.53, 0.526], [7.074, 3.008, 2.515], [10.319, 9.077, 4.906], [2.948, 9.89, 0.645], [9.684, 3.279, 1.024], [1.988, 4.176, 7.364], [3.374, 7.086, 7.142], [6.443, 8.538, 0.84], [7.896, 5.226, 0.804], [9.946, 7.469, 9.234], [1.802, 10.344, 3.136], [5.243, 2.912, 0.884], [5.696, 6.477, 5.537], [8.234, 1.586, 7.503], [2.101, 5.164, 2.079], [4.592, 4.933, 3.101], [0.839, 3.798, 4.917], [9.575, 1.053, 2.875], [9.004, 4.336, 9.197], [7.611, 6.461, 8.309], [1.437, 3.437, 10.333], [10.32, 2.568, 6.895], [8.576, 8.618, 2.552], [8.96, 8.102, 6.963], [7.664, 10.271, 5.562], [2.006, 1.708, 7.888], [3.576, 1.469, 10.477], [5.833, 1.988, 5.709], [0.255, 1.114, 0.35], [3.295, 2.846, 5.553], [9.297, 5.17, 6.673], [0.271, 8.068, 2.796], [4.106, 7.58, 1.881], [4.348, 2.359, 3.388], [6.706, 0.781, 3.414]], "Si": [[8.578, 7.798, 8.554], [4.427, 1.903, 4.951], [6.937, 9.776, 10.396], [8.201, 4.917, 7.959], [9.279, 4.667, 0.247], [0.616, 2.603, 0.87]], "Zr": [[6.208, 4.723, 1.753], [5.397, 6.906, 7.388], [2.742, 4.11, 3.526], [2.419, 8.644, 2.104], [4.588, 6.851, 3.939]]}}, "structure_relaxed_by_dft": {"cubic_cell_side_angstrom": 10.552, "positions_angstrom": {"Al": [[9.819, 3.753, 5.624], [7.248, 2.553, 6.438], [5.652, 1.743, 2.267], [6.9, 8.18, 2.564], [6.138, 10.226, 4.712], [9.44, 0.405, 1.14], [2.597, 10.044, 4.768], [9.945, 6.762, 6.246], [2.079, 8.173, 7.379], [0.579, 8.419, 10.091], [1.634, 2.652, 6.217], [2.391, 5.686, 6.54], [0.801, 1.183, 3.443], [9.14, 9.671, 6.076], [1.682, 5.694, 0.454], [4.999, 7.383, 0.42], [1.367, 0.124, 7.658], [2.327, 3.267, 8.825], [8.061, 1.911, 3.497]], "B": [[4.319, 2.607, 10.495], [3.827, 0.347, 0.718], [9.79, 8.539, 2.028], [9.528, 1.507, 7.263], [4.194, 5.118, 9.577], [5.261, 9.201, 8.679], [10.315, 7.944, 4.125]], "O": [[7.799, 0.313, 0.595], [5.426, 9.041, 7.356], [2.197, 9.653, 6.465], [9.893, 6.737, 4.532], [10.124, 9.239, 0.861], [7.822, 9.002, 9.248], [6.432, 6.521, 2.674], [10.134, 0.208, 7.215], [1.398, 9.199, 8.721], [8.425, 2.841, 5.0], [5.893, 8.711, 3.876], [1.36, 2.49, 2.354], [4.283, 0.246, 4.939], [1.376, 1.158, 5.116], [7.079, 4.054, 7.282], [5.056, 5.604, 0.188], [4.88, 5.352, 8.378], [1.005, 6.866, 6.828], [5.681, 10.274, 9.461], [3.044, 8.374, 4.127], [4.904, 0.321, 1.537], [10.499, 5.657, 0.399], [4.817, 8.044, 9.352], [2.929, 5.636, 4.877], [2.852, 5.566, 9.693], [4.002, 3.513, 9.514], [1.677, 7.527, 0.52], [7.072, 2.998, 2.518], [10.302, 9.061, 4.903], [2.945, 9.873, 0.639], [9.683, 3.293, 1.046], [1.985, 4.18, 7.344], [3.379, 7.072, 7.127], [6.424, 8.521, 0.841], [7.88, 5.234, 0.796], [9.95, 7.481, 9.243], [1.813, 10.339, 3.132], [5.251, 2.902, 0.876], [5.705, 6.465, 5.539], [8.232, 1.596, 7.517], [2.12, 5.156, 2.053], [4.59, 4.92, 3.1], [0.832, 3.797, 4.901], [9.572, 1.046, 2.877], [9.01, 4.331, 9.2], [7.616, 6.461, 8.314], [1.43, 3.43, 10.317], [10.315, 2.574, 6.881], [8.572, 8.602, 2.542], [8.96, 8.1, 6.968], [7.651, 10.261, 5.578], [2.008, 1.722, 7.876], [3.566, 1.469, 10.47], [5.821, 2.021, 5.709], [0.236, 1.116, 0.337], [3.283, 2.848, 5.536], [9.296, 5.17, 6.68], [0.278, 8.049, 2.792], [4.103, 7.567, 1.893], [4.345, 2.352, 3.373], [6.699, 0.776, 3.417]], "Si": [[8.58, 7.799, 8.56], [4.427, 1.909, 4.942], [6.915, 9.767, 10.397], [8.203, 4.915, 7.964], [9.273, 4.676, 0.257], [0.613, 2.6, 0.868]], "Zr": [[6.2, 4.716, 1.759], [5.404, 6.91, 7.385], [2.739, 4.101, 3.513], [2.414, 8.632, 2.114], [4.586, 6.842, 3.943]]}}, "run_times": ["melt and quench on the learned potential PET-MAD-S 1.6 (with VASP's single points, to correct its pressure), 6 runs (98 to 103 atoms): 6,035 to 6,492 s each on 4 vCPUs (AMD EPYC).", "r²SCAN+rVV10 relaxation in VASP, 6 runs (98 to 103 atoms): 333 to 875 s each on 16 vCPUs (AMD EPYC, Intel Xeon).", "r²SCAN response to a field in VASP, 4 runs (98 to 103 atoms): 1,239 to 1,601 s each on 16 vCPUs (AMD EPYC).", "r²SCAN+rVV10 force constants in VASP, 4 runs (98 to 103 atoms): 547 to 583 s each on 16 vCPUs (AMD EPYC, Intel Xeon).", "r²SCAN+rVV10 elastic constants in VASP, 5 runs (98 to 103 atoms): 681 to 996 s each on 16 vCPUs (AMD EPYC, Intel Xeon).", "HSE06 levels in VASP, 4 runs (98 to 103 atoms): 125 to 235 s each on 16 vCPUs (AMD EPYC, Intel Xeon).", "r²SCAN optical spectrum in VASP, 4 runs (98 to 103 atoms): 400 to 758 s each on 16 vCPUs (AMD EPYC, Intel Xeon).", "r²SCAN+rVV10 elastic constants in VASP, with no result: 612 s on 16 vCPUs (AMD EPYC)."]}